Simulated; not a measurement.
{"formula": "HfVO4", "space_group": "P2/c", "property": "electric field gradients and quadrupole couplings", "method": {"name": "r²SCAN+U (U = 1 eV on V)", "program": "dft", "known_error": "In our tests on 74 crystals, none a known magnet or with a U, 83 quadrupole couplings lay typically 10% from the measured ones, but small ones can be far off, and in four salts with nearly degenerate d orbitals Fe's Mössbauer splittings were mostly 1.6 to 3 times too large."}, "notes": ["The gradients are for atoms at rest. Vzz is the tensor's principal value of largest size. A coupling is the size of eQVzz/h, for the isotope's tabulated quadrupole moment Q (Stone, IAEA, INDC(NDS)-0833, 2021). A site's number counts its element's sites in the structure's order.", "Spin–orbit coupling is left out, which can move the gradients at and beside Hf. In our tests it moved some heavy elements' by next to nothing, and Bi's in Bi₂Se₃ by over half.", "The gradients are those of the magnetic state, whose order, uneven filling of the orbitals or slight distortion can give a site a gradient or an asymmetry that the structure's symmetry forbids. Where it makes a site's atoms differ, the largest is given. An NQR line leaves out the hyperfine field of that order, which would split it.", "The remaining notes are on the crystal's structure and ground state.", "r²SCAN+U can choose the wrong magnetic order, or give one to a crystal that really has none.", "A U can give moments to a compound with one d electron that really has none, as it does the metal SrVO₃, and VO₂, whose ions really pair."], "caution": "The crystal's structure or ground state is in some doubt; see the notes after the results.", "values": {"sites": {"Hf": {"Vzz_1e21_V_per_m2": -16.1, "asymmetry": 0.73, "isotope": "177Hf", "quadrupole_coupling_size_MHz": 1309, "highest_NQR_line_MHz": 265}, "V": {"Vzz_1e21_V_per_m2": 4.73, "asymmetry": 0.49, "Vzz_axis": "at 72° to its shortest bond (to O)", "isotope": "51V", "quadrupole_coupling_size_MHz": 5.95, "highest_NQR_line_MHz": 1.24}, "O1": {"Vzz_1e21_V_per_m2": 2.46, "asymmetry": 0.54, "isotope": "17O", "quadrupole_coupling_size_MHz": 1.52, "highest_NQR_line_MHz": 0.435}, "O2": {"Vzz_1e21_V_per_m2": 2.41, "asymmetry": 0.48, "isotope": "17O", "quadrupole_coupling_size_MHz": 1.49, "highest_NQR_line_MHz": 0.43}}}, "structure": {"cell": {"a": 4.852, "b": 5.116, "c": 5.002, "beta": 96.78}, "sites": [["Hf", "2e", 0, 0.2389, 0.25], ["V", "2f", 0.5, 0.6985, 0.25], ["O", "4g", 0.2365, 0.0789, 0.5948], ["O", "4g", 0.2527, 0.4359, 0.9822]], "relaxed_in": "r²SCAN+U (U = 1 eV on V)", "starting_structure": "a calculated one from the Alexandria database"}, "ground_state": {"method": "r²SCAN+U", "program": "dft", "energy_above_hull_meV_per_atom": 10, "magnetic_order": "antiferromagnetic"}, "notes_on_the_results": {"notes": ["By Löwdin's projections, V's d orbitals hold 3.16 electrons, and dxy + dx²−y² − (dxz + dyz)/2 − dz² is +0.47, with z along the axis of Vzz. These counts move charge from anions to cations, so they compare only between sites with like neighbours, and to about 0.03 electron. A positive imbalance makes Vzz more positive, but uneven p orbitals, which aren't counted, often outweigh it.", "The remaining notes are on the crystal's structure and ground state.", "The electrons with a U may settle in several states, and this is the lowest that a search found in this cell."]}, "run_times": {"this_property": ["r²SCAN+U single point with electric field gradients (24 atoms, 160 k-points, spin-polarised): 28 s on 16 vCPUs (AMD EPYC).", "r²SCAN+U single point (24 atoms, 160 k-points, spin-polarised): 39 s on 16 vCPUs (AMD EPYC).", "Together these used 18 vCPU-minutes."]}}